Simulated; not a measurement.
{"formula": "NaZnHSe", "space_group": "R-3m", "property": "effective masses", "method": {"name": "r²SCAN without spin–orbit coupling or phonons, as the bare bands' conductivity masses, averaged over each edge's carriers at 300 K", "program": "The DFT code and BoltzTraP2 26.3.1", "known_error": "In our tests against HSE06 with spin–orbit coupling, r²SCAN's mean masses were 8% off for the electrons of 12 semiconductors and 13% off for the holes of nine, which were mostly too light."}, "notes": ["A carrier's mass is the harmonic mean over directions.", "The distance to the next band is the least at one k-point, among the states within 0.1 eV of the edge.", "The remaining notes are on the crystal's structure and ground state.", "The gap in r²SCAN is typically 20 to 30% too narrow, by our tests."], "structure": {"cell": {"a": 3.957, "c": 32.312}, "sites": [["Na", "3a", 0, 0, 0], ["Na", "3b", 0, 0, 0.5], ["Zn", "6c", 0, 0, 0.2425], ["H", "6c", 0, 0, 0.1928], ["Se", "6c", 0, 0, 0.3941]], "relaxed_in": "r²SCAN", "starting_structure": "a calculated one from the Alexandria database"}, "values": {"electron_mass_mₑ": 0.22, "electron_masses_by_direction_mₑ": {"in the ab plane": 0.17, "along c": 0.46}, "electron_density_of_states_mass_mₑ": 0.23, "effective_density_of_conduction_states_at_300_K_per_cm3": 2.8e+18, "conduction_bottom_at": "Γ", "distance_to_the_next_conduction_band_eV": 0.53, "hole_mass_mₑ": 0.71, "hole_masses_by_direction_mₑ": {"in the ab plane": 1.9, "along c": 0.31}, "hole_density_of_states_mass_mₑ": 1.1, "effective_density_of_valence_states_at_300_K_per_cm3": 2.9e+19, "valence_top_at": "Γ", "distance_to_the_next_valence_band_eV": 0.16}, "ground_state": {"method": "r²SCAN", "program": "dft", "energy_above_hull_meV_per_atom": 0, "magnetic_order": "none"}, "run_times": {"this_property": ["r²SCAN single point with band energies, 4 runs (8 atoms, 100 k-points): from 5 s (bands at 49 k-points) to 13 s (bands at 132 k-points) on 4 vCPUs (AMD EPYC), summing to 34 s.", "r²SCAN single point with band energies, 2 runs (8 atoms, 100 k-points, bands at 320 k-points): 4 s each on 16 vCPUs (AMD EPYC).", "BoltzTraP2, band interpolation and Boltzmann transport (8 atoms, 7 bands, 393 irreducible k-points): 21 s on 4 vCPUs (Intel Xeon).", "Together these used 5.8 vCPU-minutes."]}}